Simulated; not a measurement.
{"material": "amorphous La₄₀Zr₃₂Hf₂₈ oxynitride with 22% N", "family": "amorphous high-κ oxides", "design": {"base": "Zr", "second": "Hf", "second_percent": 28, "third": "La", "third_percent": 40, "fourth": null, "fourth_percent": 0, "nitrogen": 22}, "nominal_atomic_percent": {"Hf": 10.68, "La": 15.26, "N": 13.61, "O": 48.25, "Zr": 12.21}, "method": "One cell of this glass, which learned potentials quenched from the melt and DFT then relaxed. One cell's values scatter about the glass's. Springs kept the hot anions from pairing. So fast a quench leaves more disorder than a real glass has, and the composition may really crystallise or unmix. VASP then calculated the cells in r²SCAN+rVV10 at one k-point, without spin. A cell counts as relaxed if no force is over 0.15 eV/Å. A learned potential proposes how the ions follow a strain or a field, and directions in which it slides are pinned. That can leave one cell's modulus a fifth too high. The moduli are Voigt's averages, an upper bound. Neighbours are counted within 1.32 times the cation's usual distance to its three nearest anions, and their means are over the cations. The mean bond length averages each kind of bond's median. The formation energy is from the elements' crystals and molecules, whose runs had their own cutoff and k-meshes, with no correction. The electrons' responses are plain r²SCAN's. The spectrum is of independent electrons on a finer mesh, with the empty bands raised by HSE06's shift. Tauc's line is fitted where α is 30,000 to 200,000 per cm, and no gap is given where it ends well below the cells' lowest transitions. The index is at 633 nm, from ε∞ in a finite field, with that spectrum's dispersion.", "check_against_measurements": {"summary": "Against measurements on dense films and bulk glasses of oxides and oxynitrides, this method's mean error, and its root-mean-square error in a change, were: density 1% low and 5% (45 cases); Young's modulus 18% low and 21% (29 cases); index 1% high and 3% (34 cases); dielectric constant κ 3% low and 37% (76 cases); Tauc gap 13% low and 23% (31 cases, and 1 with no value). Over amorphous materials of all sorts, they were 1% high and 2% for 50 bond lengths, and 1% high and 13% for 53 coordination numbers. No formation energy or thermal conductivity was compared.", "properties": {"density": {"bar": "met", "least_change_taken_as_resolved": "12%"}, "Young's modulus": {"bar": "missed, with an error in a change of 21% (23% among films), against a bar of 11% and 64% for predicting no change", "least_change_taken_as_resolved": "26%"}, "refractive index": {"bar": "missed, with an error in a change of 4.1% among films, against a bar of 3.5% and 19% for predicting no change", "least_change_taken_as_resolved": "7%"}, "dielectric constant κ": {"bar": "missed, with an error in a change of 37% (45% among films), against a bar of 15% and 90% for predicting no change", "least_change_taken_as_resolved": "57%"}, "Tauc gap": {"bar": "missed, with an error in a change of 23%, against a bar of 9% and 39% for predicting no change", "least_change_taken_as_resolved": "26%"}, "mean bond length": {"bar": "missed, with an error in a change of 2.7% among films, against a bar of 2% and 22% for predicting no change", "least_change_taken_as_resolved": "4%"}, "mean coordination number": {"bar": "missed, with an error in a change of 13% (15% among films), against a bar of 10% and 69% for predicting no change", "least_change_taken_as_resolved": "17%"}}}, "known_limit": "In the comparison with measurements, five of nine films with much La or Zr had a calculated κ of 1.6 to 1.8 times the measured one, though two of LaLuO₃ had a third too little. So a rise in κ that comes from adding either may not be real.", "atoms_in_the_cell": {"Hf": 11, "La": 14, "N": 14, "O": 48, "Zr": 13}, "density_g_per_cm3": 7.022, "youngs_modulus_gpa": 115.546, "mean_coordination": 6.237, "mean_bond_length_angstrom": 2.282, "formation_energy_ev_per_atom": -3.236, "static_dielectric_constant": 22.48, "refractive_index": 2.274, "tauc_gap_ev": 3.965, "bulk_modulus_gpa": 104.869, "shear_modulus_gpa": 43.888, "electronic_dielectric_constant": 4.929, "hse06_gap_between_levels_at_gamma_ev": 3.991, "failures": [], "structure_from_the_learned_potential": {"cubic_cell_side_angstrom": 11.29, "positions_angstrom": {"Hf": [[4.264, 9.03, 10.231], [6.208, 10.219, 3.687], [4.076, 4.593, 2.389], [4.24, 8.134, 2.675], [2.135, 3.455, 8.415], [10.368, 8.443, 11.036], [9.212, 0.32, 10.981], [0.734, 9.642, 2.076], [10.569, 3.351, 11.21], [0.986, 3.87, 3.303], [5.923, 0.042, 0.284]], "La": [[9.214, 4.048, 4.895], [1.598, 5.929, 0.104], [9.755, 0.653, 3.072], [7.301, 3.018, 1.613], [2.211, 9.694, 5.16], [1.559, 0.077, 10.375], [9.155, 7.983, 5.299], [7.556, 0.307, 6.436], [4.931, 2.593, 5.484], [2.838, 5.673, 5.801], [10.778, 5.606, 7.991], [3.183, 0.785, 2.496], [1.054, 1.391, 6.183], [4.758, 5.828, 9.691]], "N": [[6.425, 8.122, 2.817], [5.526, 1.628, 7.529], [2.315, 1.421, 8.506], [10.517, 10.333, 0.891], [0.31, 5.331, 4.513], [8.104, 1.212, 9.376], [0.299, 7.685, 1.284], [6.757, 7.397, 5.812], [2.945, 7.938, 6.503], [5.107, 10.669, 2.02], [4.491, 7.835, 0.697], [6.456, 9.569, 10.738], [5.375, 8.027, 8.84], [3.717, 4.698, 0.419]], "O": [[11.056, 7.942, 7.292], [0.128, 3.183, 7.437], [4.638, 9.277, 4.601], [11.165, 2.424, 4.187], [4.692, 2.572, 1.838], [8.208, 2.743, 7.052], [3.291, 0.487, 5.973], [8.184, 10.361, 4.31], [9.796, 1.883, 1.048], [9.206, 9.838, 9.737], [2.333, 1.75, 0.603], [6.641, 4.565, 5.394], [0.216, 4.173, 1.484], [6.605, 6.022, 11.234], [2.255, 8.308, 3.224], [1.016, 3.94, 10.109], [4.372, 6.357, 3.702], [1.038, 11.159, 3.483], [10.13, 0.545, 7.131], [9.577, 4.014, 9.419], [10.766, 1.431, 10.04], [8.596, 7.597, 0.167], [2.153, 5.616, 2.495], [11.088, 8.634, 3.957], [8.628, 9.487, 7.158], [4.879, 5.963, 7.134], [9.009, 5.732, 6.507], [8.317, 2.363, 3.564], [7.736, 0.468, 1.107], [2.294, 10.27, 1.061], [0.418, 9.236, 9.566], [5.892, 2.15, 10.844], [2.771, 7.478, 9.882], [8.882, 4.392, 0.529], [3.043, 9.791, 8.673], [8.039, 7.072, 8.708], [10.577, 6.519, 10.16], [6.885, 4.638, 8.935], [0.951, 10.277, 7.003], [4.007, 3.6, 9.226], [2.944, 3.335, 3.679], [4.271, 11.245, 10.297], [8.579, 6.121, 3.81], [1.828, 5.749, 7.956], [5.92, 0.683, 4.669], [5.961, 10.041, 7.36], [6.087, 4.727, 2.649], [2.82, 3.417, 6.477]], "Zr": [[3.888, 2.789, 11.149], [0.637, 6.934, 3.183], [6.623, 2.559, 8.922], [6.627, 7.912, 0.777], [10.481, 9.855, 7.938], [9.696, 2.201, 8.307], [7.256, 8.969, 8.817], [6.6, 6.278, 3.945], [3.943, 0.327, 7.936], [1.814, 8.13, 8.193], [8.404, 5.753, 10.362], [5.04, 8.186, 6.72], [7.005, 5.704, 7.049]]}}, "structure_relaxed_by_dft": {"cubic_cell_side_angstrom": 11.273, "positions_angstrom": {"Hf": [[4.252, 9.035, 10.251], [6.203, 10.2, 3.671], [4.073, 4.579, 2.386], [4.228, 8.131, 2.671], [2.135, 3.469, 8.397], [10.349, 8.419, 11.013], [9.204, 0.309, 10.959], [0.743, 9.614, 2.066], [10.564, 3.353, 11.197], [0.995, 3.858, 3.298], [5.924, 0.047, 0.289]], "La": [[9.217, 4.037, 4.891], [1.593, 5.93, 0.104], [9.728, 0.645, 3.063], [7.304, 3.014, 1.594], [2.182, 9.676, 5.142], [1.55, 0.063, 10.362], [9.145, 7.986, 5.285], [7.546, 0.323, 6.41], [4.926, 2.607, 5.45], [2.844, 5.666, 5.78], [10.762, 5.6, 7.97], [3.184, 0.779, 2.504], [1.05, 1.402, 6.161], [4.755, 5.833, 9.703]], "N": [[6.414, 8.106, 2.83], [5.517, 1.633, 7.508], [2.316, 1.429, 8.497], [10.537, 10.332, 0.862], [0.312, 5.305, 4.518], [8.093, 1.182, 9.354], [0.282, 7.666, 1.283], [6.75, 7.398, 5.801], [2.925, 7.932, 6.491], [5.092, 10.625, 2.008], [4.499, 7.789, 0.704], [6.442, 9.557, 10.721], [5.343, 8.047, 8.826], [3.709, 4.681, 0.42]], "O": [[11.021, 7.94, 7.285], [0.12, 3.189, 7.421], [4.612, 9.282, 4.58], [11.153, 2.409, 4.174], [4.681, 2.55, 1.812], [8.194, 2.738, 7.058], [3.273, 0.488, 5.956], [8.182, 10.358, 4.297], [9.762, 1.886, 1.037], [9.179, 9.803, 9.729], [2.316, 1.744, 0.613], [6.631, 4.552, 5.411], [0.214, 4.183, 1.491], [6.601, 6.001, 11.238], [2.247, 8.274, 3.22], [1.014, 3.935, 10.092], [4.379, 6.34, 3.705], [1.059, 11.14, 3.465], [10.112, 0.551, 7.092], [9.554, 4.011, 9.403], [10.744, 1.426, 10.021], [8.588, 7.586, 0.178], [2.164, 5.596, 2.515], [11.081, 8.622, 3.963], [8.602, 9.489, 7.146], [4.878, 5.979, 7.125], [8.992, 5.73, 6.501], [8.293, 2.353, 3.574], [7.735, 0.446, 1.125], [2.321, 10.195, 1.039], [0.408, 9.229, 9.547], [5.905, 2.159, 10.82], [2.758, 7.477, 9.891], [8.881, 4.395, 0.527], [3.015, 9.795, 8.706], [8.011, 7.057, 8.69], [10.578, 6.513, 10.142], [6.869, 4.644, 8.928], [0.957, 10.254, 7.006], [4.001, 3.617, 9.207], [2.95, 3.31, 3.68], [4.273, 11.252, 10.294], [8.577, 6.114, 3.788], [1.829, 5.732, 7.957], [5.887, 0.685, 4.639], [5.936, 10.04, 7.333], [6.084, 4.676, 2.677], [2.806, 3.429, 6.457]], "Zr": [[3.882, 2.769, 11.116], [0.621, 6.912, 3.185], [6.628, 2.559, 8.892], [6.623, 7.893, 0.789], [10.453, 9.854, 7.925], [9.696, 2.195, 8.295], [7.235, 8.965, 8.798], [6.598, 6.255, 3.942], [3.934, 0.318, 7.904], [1.805, 8.134, 8.193], [8.394, 5.749, 10.347], [5.024, 8.179, 6.694], [6.997, 5.701, 7.053]]}}, "run_times": ["melt and quench on the learned potential PET-MAD-S 1.6 (with VASP's single points, to correct its pressure), 6 runs (97 to 102 atoms): 5,300 to 6,584 s each on 4 vCPUs (AMD EPYC, Intel Xeon).", "r²SCAN+rVV10 relaxation in VASP, 6 runs (97 to 102 atoms): 412 to 805 s each on 16 vCPUs (AMD EPYC, Intel Xeon).", "r²SCAN response to a field in VASP, 4 runs (97 to 102 atoms): 2,368 to 4,978 s each on 16 vCPUs (AMD EPYC, Intel Xeon).", "r²SCAN+rVV10 force constants in VASP, 4 runs (97 to 102 atoms): 975 to 1,691 s each on 16 vCPUs (AMD EPYC).", "r²SCAN+rVV10 elastic constants in VASP, 6 runs (97 to 102 atoms): 1,676 to 3,896 s each on 16 vCPUs (AMD EPYC, Intel Xeon).", "HSE06 levels in VASP, 4 runs (97 to 102 atoms): 441 to 666 s each on 16 vCPUs (AMD EPYC).", "r²SCAN optical spectrum in VASP, 4 runs (97 to 102 atoms): 1,151 to 1,891 s each on 16 vCPUs (AMD EPYC)."]}